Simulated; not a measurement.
{"formula": "C5H6BiCl4N", "space_group": "Cc", "property": "Raman spectrum", "method": {"name": "harmonic modes at Γ, from force constants by displacements in r²SCAN+rVV10, and Born charges and Raman tensors by perturbation theory in r²SCAN, with Placzek's formula for a powder's areas at 532 nm and 300 K, off resonance", "program": "The DFT code, with our own scripts for the modes, their symmetries and their areas", "known_error": "In our tests on 40 insulators, half of 110 measured Raman lines were met within 1.4%, and nine in ten within 7%; the line of largest area was the one that is measured strongest in 8 of 10 crystals (whose spectra we took from memory), and no efficiency was set against a measured one."}, "notes": ["Strongest means of largest area. Widths aren't calculated, and a narrow line may stand taller.", "Only a few kinds of bond are examined in naming a mode's motion, so it may also stretch others.", "The vibrations are calculated without spin–orbit coupling, which can shift them with such heavy atoms.", "Stability away from Γ wasn't calculated.", "The remaining notes are on the crystal's structure and ground state.", "Without spin–orbit coupling, the gap in r²SCAN+rVV10 of a compound of Pb, Bi or Po can be far wider than the real one, as it is in PbTe and Bi₂Te₃.", "With spin–orbit coupling a gap in r²SCAN+rVV10 is usually too narrow, so it needn't be nearer the real one than the gap without."], "caution": "Some of these results are doubtful; see the notes after them.", "values": {"lines_allowed_by_symmetry": 99, "strongest_line_cm-1": 283, "strongest_line_percent_of_area": 16, "strongest_line_efficiency_1e-9_per_cm_per_sr": 290, "total_efficiency_1e-9_per_cm_per_sr": 1900, "lines": [{"frequency_cm-1": 31, "symmetry": "A″", "area_percent_of_strongest": null, "kinetic_energy_and_motion": "Bi 36%, Cl 35%, C 21%"}, {"frequency_cm-1": 37, "symmetry": "A′", "area_percent_of_strongest": null, "kinetic_energy_and_motion": "C 63%"}, {"frequency_cm-1": 43, "symmetry": "A″", "area_percent_of_strongest": null, "kinetic_energy_and_motion": "C 40%, N 21%, Bi 16%"}, {"frequency_cm-1": 44, "symmetry": "A′", "area_percent_of_strongest": null, "kinetic_energy_and_motion": "C 38%, Cl 29%, Bi 22%"}, {"frequency_cm-1": 46, "symmetry": "A′", "area_percent_of_strongest": null, "kinetic_energy_and_motion": "C 47%, N 17%, Cl 16%"}, {"frequency_cm-1": 55, "symmetry": "A″", "area_percent_of_strongest": 8, "kinetic_energy_and_motion": "Cl 44%, Bi 30%, C 20%"}, {"frequency_cm-1": 59, "symmetry": "A′", "area_percent_of_strongest": 11, "kinetic_energy_and_motion": "Bi 41%, Cl 31%, C 23%"}, {"frequency_cm-1": 64, "symmetry": "A″", "area_percent_of_strongest": 15, "kinetic_energy_and_motion": "Bi 38%, Cl 36%"}, {"frequency_cm-1": 65, "symmetry": "A′", "area_percent_of_strongest": 3, "kinetic_energy_and_motion": "Cl 37%, C 34%, Bi 16%"}, {"frequency_cm-1": 67, "symmetry": "A″", "area_percent_of_strongest": 4, "kinetic_energy_and_motion": "Cl 66%"}, {"frequency_cm-1": 68, "symmetry": "A′", "area_percent_of_strongest": 1, "kinetic_energy_and_motion": "Cl 72%"}, {"frequency_cm-1": 72, "symmetry": "A″", "area_percent_of_strongest": 4, "kinetic_energy_and_motion": "Cl 47%, C 33%"}, {"frequency_cm-1": 79, "symmetry": "A″", "area_percent_of_strongest": 2, "kinetic_energy_and_motion": "Cl 58%, C 25%"}, {"frequency_cm-1": 89, "symmetry": "A′", "area_percent_of_strongest": 2, "kinetic_energy_and_motion": "Cl 47%, C 32%"}, {"frequency_cm-1": 92, "symmetry": "A′", "area_percent_of_strongest": 17, "kinetic_energy_and_motion": "Cl 74%"}, {"frequency_cm-1": 93, "symmetry": "A″", "area_percent_of_strongest": 15, "kinetic_energy_and_motion": "Cl 61%, Bi 21%"}, {"frequency_cm-1": 97, "symmetry": "A′", "area_percent_of_strongest": 75, "kinetic_energy_and_motion": "C 53%, Cl 28%; turns C₅H₆N groups"}, {"frequency_cm-1": 102, "symmetry": "A″", "area_percent_of_strongest": 2, "kinetic_energy_and_motion": "Cl 63%, C 29%"}, {"frequency_cm-1": 103, "symmetry": "A″", "area_percent_of_strongest": 5, "kinetic_energy_and_motion": "C 57%, Cl 20%, H 15%; turns C₅H₆N groups"}, {"frequency_cm-1": 109, "symmetry": "A′", "area_percent_of_strongest": 11, "kinetic_energy_and_motion": "Cl 72%"}, {"frequency_cm-1": 115, "symmetry": "A″", "area_percent_of_strongest": 7, "kinetic_energy_and_motion": "Cl 70%; stretches Bi–Cl"}, {"frequency_cm-1": 117, "symmetry": "A′", "area_percent_of_strongest": 13, "kinetic_energy_and_motion": "Cl 80%; stretches Bi–Cl"}, {"frequency_cm-1": 119, "symmetry": "A′", "area_percent_of_strongest": 12, "kinetic_energy_and_motion": "Cl 60%, C 27%"}, {"frequency_cm-1": 121, "symmetry": "A″", "area_percent_of_strongest": 3, "kinetic_energy_and_motion": "Cl 77%"}, {"frequency_cm-1": 126, "symmetry": "A′", "area_percent_of_strongest": 14, "kinetic_energy_and_motion": "Cl 57%, C 20%"}, {"frequency_cm-1": 128, "symmetry": "A″", "area_percent_of_strongest": 56, "kinetic_energy_and_motion": "Cl 61%, C 21%"}, {"frequency_cm-1": 130, "symmetry": "A″", "area_percent_of_strongest": 25, "kinetic_energy_and_motion": "C 51%, Cl 38%"}, {"frequency_cm-1": 131, "symmetry": "A′", "area_percent_of_strongest": 17, "kinetic_energy_and_motion": "Cl 81%"}, {"frequency_cm-1": 135, "symmetry": "A″", "area_percent_of_strongest": 3, "kinetic_energy_and_motion": "C 46%, Cl 44%"}, {"frequency_cm-1": 142, "symmetry": "A′", "area_percent_of_strongest": 24, "kinetic_energy_and_motion": "Cl 86%; stretches Bi–Cl"}, {"frequency_cm-1": 158, "symmetry": "A″", "area_percent_of_strongest": 3, "kinetic_energy_and_motion": "Cl 76%, Bi 23%; stretches Bi–Cl"}, {"frequency_cm-1": 174, "symmetry": "A″", "area_percent_of_strongest": 12, "kinetic_energy_and_motion": "Cl 76%, Bi 24%; stretches Bi–Cl"}, {"frequency_cm-1": 185, "symmetry": "A′", "area_percent_of_strongest": 2, "kinetic_energy_and_motion": "Cl 78%, Bi 22%; stretches Bi–Cl"}, {"frequency_cm-1": 202, "symmetry": "A″", "area_percent_of_strongest": 4, "kinetic_energy_and_motion": "Cl 99%; stretches Bi–Cl"}, {"frequency_cm-1": 204, "symmetry": "A′", "area_percent_of_strongest": 24, "kinetic_energy_and_motion": "Cl 98%; stretches Bi–Cl"}, {"frequency_cm-1": 255, "symmetry": "A′", "area_percent_of_strongest": 2, "kinetic_energy_and_motion": "Cl 88%; stretches Bi–Cl"}, {"frequency_cm-1": 261, "symmetry": "A″", "area_percent_of_strongest": 28, "kinetic_energy_and_motion": "Cl 89%; stretches Bi–Cl"}, {"frequency_cm-1": 275, "symmetry": "A″", "area_percent_of_strongest": 7, "kinetic_energy_and_motion": "Cl 93%; stretches Bi–Cl"}, {"frequency_cm-1": 283, "symmetry": "A′", "area_percent_of_strongest": 100, "kinetic_energy_and_motion": "Cl 91%; stretches Bi–Cl"}, {"frequency_cm-1": 394, "symmetry": "A″", "area_percent_of_strongest": "<1", "kinetic_energy_and_motion": "C 51%, H 26%, N 23%; bends C₅H₆N groups"}, {"frequency_cm-1": 395, "symmetry": "A′", "area_percent_of_strongest": "<1", "kinetic_energy_and_motion": "C 52%, H 26%, N 22%; bends C₅H₆N groups"}, {"frequency_cm-1": 408, "symmetry": "A″", "area_percent_of_strongest": "<1", "kinetic_energy_and_motion": "C 70%, H 30%; bends C₅H₆N groups"}, {"frequency_cm-1": 411, "symmetry": "A′", "area_percent_of_strongest": "<1", "kinetic_energy_and_motion": "C 70%, H 29%; bends C₅H₆N groups"}, {"frequency_cm-1": 618, "symmetry": "A′", "area_percent_of_strongest": 1, "kinetic_energy_and_motion": "C 65%, N 26%; bends C₅H₆N groups"}, {"frequency_cm-1": 619, "symmetry": "A″", "area_percent_of_strongest": "<1", "kinetic_energy_and_motion": "C 64%, N 26%; bends C₅H₆N groups"}, {"frequency_cm-1": 648, "symmetry": "A′", "area_percent_of_strongest": 3, "kinetic_energy_and_motion": "C 86%; bends C₅H₆N groups"}, {"frequency_cm-1": 649, "symmetry": "A″", "area_percent_of_strongest": "<1", "kinetic_energy_and_motion": "C 86%; bends C₅H₆N groups"}, {"frequency_cm-1": 691, "symmetry": "A′", "area_percent_of_strongest": "<1", "kinetic_energy_and_motion": "H 54%, C 30%, N 16%; bends C₅H₆N groups"}, {"frequency_cm-1": 697, "symmetry": "A″", "area_percent_of_strongest": "<1", "kinetic_energy_and_motion": "H 48%, C 35%, N 17%; bends C₅H₆N groups"}, {"frequency_cm-1": 764, "symmetry": "A′", "area_percent_of_strongest": "<1", "kinetic_energy_and_motion": "H 57%, C 39%; bends C₅H₆N groups"}, {"frequency_cm-1": 769, "symmetry": "A″", "area_percent_of_strongest": "<1", "kinetic_energy_and_motion": "H 63%, C 34%; bends C₅H₆N groups"}, {"frequency_cm-1": 892, "symmetry": "A″", "area_percent_of_strongest": "<1", "kinetic_energy_and_motion": "H 82%; bends C₅H₆N groups"}, {"frequency_cm-1": 893, "symmetry": "A′", "area_percent_of_strongest": "<1", "kinetic_energy_and_motion": "H 82%; bends C₅H₆N groups"}, {"frequency_cm-1": 903, "symmetry": "A′", "area_percent_of_strongest": 1, "kinetic_energy_and_motion": "H 80%, C 20%; bends C₅H₆N groups"}, {"frequency_cm-1": 906, "symmetry": "A″", "area_percent_of_strongest": "<1", "kinetic_energy_and_motion": "H 79%, C 20%; bends C₅H₆N groups"}, {"frequency_cm-1": 1011, "symmetry": "A′", "area_percent_of_strongest": 2, "kinetic_energy_and_motion": "H 77%, C 19%; bends C₅H₆N groups"}, {"frequency_cm-1": 1012, "symmetry": "A″", "area_percent_of_strongest": "<1", "kinetic_energy_and_motion": "H 75%, C 22%; bends C₅H₆N groups"}, {"frequency_cm-1": 1019, "symmetry": "A″", "area_percent_of_strongest": "<1", "kinetic_energy_and_motion": "H 72%, C 27%; bends C₅H₆N groups"}, {"frequency_cm-1": 1020, "symmetry": "A′", "area_percent_of_strongest": "<1", "kinetic_energy_and_motion": "H 68%, C 29%; bends C₅H₆N groups"}, {"frequency_cm-1": 1026, "symmetry": "A″", "area_percent_of_strongest": "<1", "kinetic_energy_and_motion": "C 63%, N 25%; stretches C–C symmetrically"}, {"frequency_cm-1": 1028, "symmetry": "A′", "area_percent_of_strongest": 21, "kinetic_energy_and_motion": "C 60%, N 27%; stretches C–C symmetrically"}, {"frequency_cm-1": 1048, "symmetry": "A″", "area_percent_of_strongest": "<1", "kinetic_energy_and_motion": "C 67%, H 22%; bends C₅H₆N groups"}, {"frequency_cm-1": 1049, "symmetry": "A′", "area_percent_of_strongest": 7, "kinetic_energy_and_motion": "C 70%, H 21%; bends C₅H₆N groups"}, {"frequency_cm-1": 1063, "symmetry": "A′", "area_percent_of_strongest": "<1", "kinetic_energy_and_motion": "H 75%, C 25%; bends C₅H₆N groups"}, {"frequency_cm-1": 1063, "symmetry": "A″", "area_percent_of_strongest": "<1", "kinetic_energy_and_motion": "H 74%, C 26%; bends C₅H₆N groups"}, {"frequency_cm-1": 1079, "symmetry": "A″", "area_percent_of_strongest": "<1", "kinetic_energy_and_motion": "H 55%, C 40%"}, {"frequency_cm-1": 1079, "symmetry": "A′", "area_percent_of_strongest": "<1", "kinetic_energy_and_motion": "H 55%, C 39%"}, {"frequency_cm-1": 1079, "symmetry": "A′", "area_percent_of_strongest": "<1", "kinetic_energy_and_motion": "C 51%, H 48%; bends C₅H₆N groups"}, {"frequency_cm-1": 1080, "symmetry": "A″", "area_percent_of_strongest": "<1", "kinetic_energy_and_motion": "C 51%, H 47%; bends C₅H₆N groups"}, {"frequency_cm-1": 1180, "symmetry": "A′", "area_percent_of_strongest": 1, "kinetic_energy_and_motion": "H 92%; bends C₅H₆N groups"}, {"frequency_cm-1": 1181, "symmetry": "A″", "area_percent_of_strongest": "<1", "kinetic_energy_and_motion": "H 93%; bends C₅H₆N groups"}, {"frequency_cm-1": 1212, "symmetry": "A′", "area_percent_of_strongest": 2, "kinetic_energy_and_motion": "H 82%, C 17%; bends C₅H₆N groups"}, {"frequency_cm-1": 1213, "symmetry": "A″", "area_percent_of_strongest": 3, "kinetic_energy_and_motion": "H 82%, C 18%; bends C₅H₆N groups"}, {"frequency_cm-1": 1292, "symmetry": "A′", "area_percent_of_strongest": 1, "kinetic_energy_and_motion": "H 71%, N 19%; bends C₅H₆N groups"}, {"frequency_cm-1": 1294, "symmetry": "A″", "area_percent_of_strongest": "<1", "kinetic_energy_and_motion": "H 73%, N 18%; bends C₅H₆N groups"}, {"frequency_cm-1": 1366, "symmetry": "A′", "area_percent_of_strongest": "<1", "kinetic_energy_and_motion": "C 62%, H 31%"}, {"frequency_cm-1": 1367, "symmetry": "A″", "area_percent_of_strongest": "<1", "kinetic_energy_and_motion": "C 63%, H 30%"}, {"frequency_cm-1": 1407, "symmetry": "A′", "area_percent_of_strongest": "<1", "kinetic_energy_and_motion": "H 62%, C 36%; bends C₅H₆N groups"}, {"frequency_cm-1": 1407, "symmetry": "A″", "area_percent_of_strongest": "<1", "kinetic_energy_and_motion": "H 61%, C 37%; bends C₅H₆N groups"}, {"frequency_cm-1": 1508, "symmetry": "A″", "area_percent_of_strongest": "<1", "kinetic_energy_and_motion": "C 51%, H 45%"}, {"frequency_cm-1": 1508, "symmetry": "A′", "area_percent_of_strongest": "<1", "kinetic_energy_and_motion": "C 51%, H 45%"}, {"frequency_cm-1": 1569, "symmetry": "A′", "area_percent_of_strongest": "<1", "kinetic_energy_and_motion": "C 56%, H 43%; stretches C–C"}, {"frequency_cm-1": 1570, "symmetry": "A″", "area_percent_of_strongest": "<1", "kinetic_energy_and_motion": "C 56%, H 42%; stretches C–C"}, {"frequency_cm-1": 1638, "symmetry": "A′", "area_percent_of_strongest": 4, "kinetic_energy_and_motion": "C 45%, N 28%, H 26%"}, {"frequency_cm-1": 1639, "symmetry": "A″", "area_percent_of_strongest": "<1", "kinetic_energy_and_motion": "C 45%, N 28%, H 26%"}, {"frequency_cm-1": 1660, "symmetry": "A″", "area_percent_of_strongest": 1, "kinetic_energy_and_motion": "C 81%; stretches C–C"}, {"frequency_cm-1": 1661, "symmetry": "A′", "area_percent_of_strongest": 1, "kinetic_energy_and_motion": "C 81%; stretches C–C"}, {"frequency_cm-1": 3156, "symmetry": "A″", "area_percent_of_strongest": 2, "kinetic_energy_and_motion": "H 92%; stretches C–H"}, {"frequency_cm-1": 3156, "symmetry": "A′", "area_percent_of_strongest": 6, "kinetic_energy_and_motion": "H 92%; stretches C–H"}, {"frequency_cm-1": 3181, "symmetry": "A″", "area_percent_of_strongest": 1, "kinetic_energy_and_motion": "H 91%; stretches C–H"}, {"frequency_cm-1": 3182, "symmetry": "A′", "area_percent_of_strongest": 6, "kinetic_energy_and_motion": "H 91%; stretches C–H"}, {"frequency_cm-1": 3207, "symmetry": "A″", "area_percent_of_strongest": 2, "kinetic_energy_and_motion": "H 91%; stretches C–H"}, {"frequency_cm-1": 3207, "symmetry": "A′", "area_percent_of_strongest": 3, "kinetic_energy_and_motion": "H 91%; stretches C–H"}, {"frequency_cm-1": 3210, "symmetry": "A″", "area_percent_of_strongest": "<1", "kinetic_energy_and_motion": "H 91%; stretches C–H"}, {"frequency_cm-1": 3210, "symmetry": "A′", "area_percent_of_strongest": 6, "kinetic_energy_and_motion": "H 91%; stretches C–H"}, {"frequency_cm-1": 3216, "symmetry": "A″", "area_percent_of_strongest": 3, "kinetic_energy_and_motion": "H 91%; stretches C–H"}, {"frequency_cm-1": 3216, "symmetry": "A′", "area_percent_of_strongest": 11, "kinetic_energy_and_motion": "H 91%; stretches C–H"}, {"frequency_cm-1": 3370, "symmetry": "A″", "area_percent_of_strongest": 4, "kinetic_energy_and_motion": "H 93%; stretches N–H"}, {"frequency_cm-1": 3372, "symmetry": "A′", "area_percent_of_strongest": 9, "kinetic_energy_and_motion": "H 93%; stretches N–H"}], "optical_modes_by_where_symmetry_allows_them": {"Raman and infrared": "49A′ + 50A″"}, "mean_electronic_permittivity": 3.22}, "structure": {"cell": {"a": 12.552, "b": 13.019, "c": 7.13, "beta": 118.15}, "sites": [["N", "4a", 0.0233, 0.1662, 0.0009], ["H", "4a", 0.0621, 0.2361, 0.0076], ["H", "4a", 0.0899, 0.0829, 0.5381], ["H", "4a", 0.1804, 0.0916, 0.0551], ["H", "4a", 0.2607, 0.4292, 0.4264], ["H", "4a", 0.3659, 0.2615, 0.4535], ["H", "4a", 0.3746, 0.4076, 0.9662], ["Bi", "4a", 0.4702, 0.0855, 0.9917], ["C", "4a", 0.037, 0.014, 0.5175], ["C", "4a", 0.0888, 0.0807, 0.028], ["C", "4a", 0.353, 0.4283, 0.454], ["C", "4a", 0.4086, 0.3353, 0.4674], ["C", "4a", 0.4174, 0.4814, 0.9776], ["Cl", "4a", 0.1033, 0.4098, 0.9301], ["Cl", "4a", 0.1093, 0.2832, 0.4515], ["Cl", "4a", 0.3275, 0.0729, 0.56], ["Cl", "4a", 0.3263, 0.2183, 0.009]], "relaxed_in": "r²SCAN+rVV10", "starting_structure": "a measured one from the Crystallography Open Database"}, "ground_state": {"method": "r²SCAN+rVV10", "program": "dft", "energy_above_hull_meV_per_atom": 131, "magnetic_order": "none"}, "notes_on_the_results": {"notes": ["Its lines under 50 cm⁻¹ aren't counted among the strongest, in the shares or in the efficiencies. They lie close to the laser's own line, and their areas go nearly as the inverse square of an unsure frequency. As calculated, and in percent of the strongest line above 50 cm⁻¹, those areas are 12 at 31, 3 at 37, 19 at 43, 34 at 44 and 5 at 46 cm⁻¹.", "The line at 97 cm⁻¹ is 75% as strong as the strongest, so the calculation's error could make them change places.", "In the vibration at 283 cm⁻¹, with the largest move of an atom taken as 0.1 Å, the first-order changes of length include +0.01 to +0.11 Å for Bi–Cl (2.54 to 2.98 Å long, and changing most at 2.54).", "For the three strongest lines above 50 cm⁻¹, the sites with at least 15% of the kinetic energy are: Cl4 (48%) and Cl2 (36%) in the A′ line at 283 cm⁻¹; Cl1 (20%), C2 (19%) and C3 (19%) in the A′ line at 97 cm⁻¹; Cl2 (28%) and Cl4 (18%) in the A″ line at 128 cm⁻¹. An element's sites are numbered in the structure's order.", "Polar modes are given at their transverse frequencies, with only the Raman area that is scattered within about 15 cm⁻¹ of those. Their longitudinal and oblique waves scatter at other frequencies, up to 3378 cm⁻¹, and are left out of the lines, the total and the shares."]}, "run_times": {"this_property": ["r²SCAN+rVV10 finite-difference Γ-point phonons with their ground state (34 atoms, 18 k-points): 19 min on 16 vCPUs (AMD EPYC).", "r²SCAN DFPT permittivity and Born charges with their ground state (34 atoms, 18 k-points, further k-points of its own for the field's response): 26 s on 16 vCPUs (AMD EPYC).", "r²SCAN DFPT Raman tensors and χ⁽²⁾ with their ground state (34 atoms, 12 k-points, 36-point k-mesh for the density and further k-points of its own for the field's response): 1.9 min on 16 vCPUs (Intel Xeon).", "Together these used 5.6 vCPU-hours."]}}